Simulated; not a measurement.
{"formula": "Sr5Si2N6", "space_group": "C2/c", "property": "Seebeck coefficient against doping and temperature", "of": {"carriers": "holes"}, "method": {"name": "Boltzmann equation at a constant relaxation time, on r²SCAN's bands with spin–orbit coupling", "program": "The DFT code and BoltzTraP2 26.3.1", "known_error": "In our only tests with gaps over 1 eV in r²SCAN, on three oxides and TiCoSb, whose gaps reach 2.2 eV, it fell short of all 14 measured coefficients, typically by a third. Our checks add no k-points between the lines that a note describes, so a value can occasionally be off by several times what they show, above all where many bands cross near an edge, as in a supercell."}, "notes": ["Each mass is that of one parabolic band with as many holes and the same conductivity or Seebeck coefficient.", "The values without an axis are for grains of all orientations side by side. In so low a symmetry the axes are the conductivity's principal ones, which are found anew at each doping and temperature.", "While one sign of carrier conducts, the coefficient depends on how the relaxation time changes with energy, and not on its length. The second set of values has scattering in proportion to the density of states, which in doped crystals missed measurements by more, nearly always falling short, and sometimes had the wrong sign.", "The highest power factor is sought among the dopings of 10¹⁷ to 10²¹ per cm³ that give the coefficient the carriers' own sign, and leave the Fermi level within 0.5 eV of the gap.", "Doping only moves the Fermi level in the static crystal's bands, which is crude at 10²¹ per cm³. Phonon drag and polarons are left out, and whether the crystal can be so doped or so heated isn't calculated.", "The remaining notes are on the crystal's structure and ground state.", "The gap in r²SCAN is typically 20 to 30% too narrow, by our tests."], "caution": "The crystal's structure or ground state is in some doubt; see the notes after the results.", "values": {"net_doping_per_cm3": [1e+18, 1e+19, 1e+20, 1e+21], "seebeck_coefficient_microvolt_per_K": {"300 K": [568, 371, 182, 62], "600 K": [664, 466, 272, 107], "900 K": [720, 522, 326, 142]}, "seebeck_coefficient_with_scattering_by_density_of_states_microvolt_per_K": {"300 K": [522, 325, 138, -14], "600 K": [600, 402, 206, 28], "900 K": [653, 455, 258, 70]}, "seebeck_coefficient_by_axis_microvolt_per_K": {"best conducting": {"300 K": [564, 366, 178, 54], "600 K": [655, 457, 263, 96], "900 K": [708, 510, 314, 129]}, "second": {"300 K": [576, 378, 190, 75], "600 K": [677, 479, 285, 118], "900 K": [734, 535, 339, 154]}, "third": {"300 K": [582, 384, 194, 75], "600 K": [686, 488, 294, 134], "900 K": [748, 550, 354, 172]}}, "conductivity_over_relaxation_time_1e18_per_ohm_m_s": {"300 K": [0.019, 0.19, 1.9, 13], "600 K": [0.015, 0.15, 1.4, 11], "900 K": [0.011, 0.11, 1.0, 8.1]}, "conductivity_over_relaxation_time_by_axis_1e18_per_ohm_m_s": {"best conducting": {"300 K": [0.039, 0.39, 3.7, 25], "600 K": [0.029, 0.29, 2.8, 19], "900 K": [0.02, 0.19, 1.9, 14]}, "second": {"300 K": [0.013, 0.13, 1.3, 10], "600 K": [0.011, 0.11, 1.0, 8.3], "900 K": [0.0081, 0.081, 0.79, 6.5]}, "third": {"300 K": [0.0063, 0.063, 0.64, 5.4], "600 K": [0.0056, 0.056, 0.55, 4.6], "900 K": [0.0045, 0.045, 0.44, 3.8]}}, "undoped_seebeck_coefficient_microvolt_per_K": {"900 K": -709}, "undoped_seebeck_coefficient_with_scattering_by_density_of_states_microvolt_per_K": {"900 K": -1013}, "undoped_seebeck_coefficient_by_axis_microvolt_per_K": {"best conducting": {"900 K": -442}, "second": {"900 K": -953}, "third": {"900 K": -752}}, "undoped_conductivity_over_relaxation_time_1e18_per_ohm_m_s": {"900 K": 6.8e-05}, "undoped_conductivity_over_relaxation_time_by_axis_1e18_per_ohm_m_s": {"best conducting": {"900 K": 7.5e-05}, "second": {"900 K": 7.1e-05}, "third": {"900 K": 5.9e-05}}, "undoped_carriers_of_each_sign_per_cm3": {"900 K": 1100000000000000.0}, "fermi_level_below_the_valence_band_top_eV": {"300 K": [-0.11, -0.05, 0.02, 0.16], "600 K": [-0.28, -0.16, -0.03, 0.13], "900 K": [-0.48, -0.3, -0.12, 0.08]}, "conductivity_mass_in_electron_masses": {"300 K": [1.4, 1.5, 1.5, 2.1], "600 K": [1.9, 1.9, 1.9, 2.7], "900 K": [2.6, 2.6, 2.7, 3.5]}, "seebeck_mass_in_electron_masses": {"300 K": [1.8, 1.8, 1.8, 2.1], "600 K": [1.9, 1.9, 1.9, 2.0], "900 K": [1.9, 1.9, 1.9, 1.9]}, "highest_power_factor_over_relaxation_time_1e10_W_per_m_K2_s": {"300 K": 6.5, "600 K": 14, "900 K": 18}, "doping_at_that_power_factor_per_cm3": {"300 K": 2e+20, "600 K": 4e+20, "900 K": 6e+20}, "seebeck_coefficient_at_that_power_factor_microvolt_per_K": {"300 K": 146, "600 K": 164, "900 K": 183}, "gap_of_these_bands_eV": 1.84}, "structure": {"cell": {"a": 10.138, "b": 6.47, "c": 13.371, "beta": 100.31}, "sites": [["Sr", "4e", 0, 0.1136, 0.25], ["Sr", "8f", 0.0596, 0.2359, 0.9955], ["Sr", "8f", 0.155, 0.4233, 0.7145], ["Si", "8f", 0.2247, 0.3649, 0.4258], ["N", "8f", 0.0653, 0.4485, 0.3745], ["N", "8f", 0.1525, 0.055, 0.6437], ["N", "8f", 0.2226, 0.083, 0.4416]], "relaxed_in": "r²SCAN", "starting_structure": "a calculated one from the Materials Project"}, "ground_state": {"method": "r²SCAN", "program": "dft", "energy_above_hull_meV_per_atom": 0, "magnetic_order": "none"}, "notes_on_the_results": {"notes": ["The bands have a gap of 1.84 eV, against a gap of 1.83 eV without spin–orbit coupling.", "The sums count the calculated bands' states within 1.2 eV of the band edges, with BoltzTraP2's limit on the Fermi function's argument (fd._FD_XMAX) set to 60. For the second set, our script finds the mean squared velocity at each energy in bins of 0.005 meV, on up to eight randomly shifted k-meshes.", "BoltzTraP2 interpolated the bands from 995 k-points that symmetry leaves distinct, and misses further points near the edges by about 1 meV. The crystal's lattice planes lie up to 13.2 Å apart, so each k-point near a band edge was put on a line of 16 across the zone, at right angles to those planes. As a check, the sums were repeated with lines of half as many, and with a Fourier series that is smoother from one line to the next, each time with other random shifts. That changes the given tables of Seebeck coefficients and conductivities by 3% or less, with a coefficient's size taken as at least 86 μV/K and at most 500.", "The undoped values hang on the gap, and the coefficient above all on the assumption that electrons and holes have the same relaxation time. At 900 K they hold only for a perfect crystal, since a real one's defects can outnumber so few carriers. At 300 and 600 K so few carriers cross the gap that they aren't given.", "The remaining notes are on the crystal's structure and ground state.", "Learned potentials relaxed some other structures of this formula and put them higher, and DFT didn't calculate them, so one may still be lower."]}, "run_times": {"this_property": ["r²SCAN+SOC single point with band energies, 3 runs (26 atoms, 24 k-points): from 22 s (bands at 12 k-points) to 2.2 min (bands at 92 k-points) on 16 vCPUs (Intel Xeon), summing to 3.4 min.", "r²SCAN+SOC single point with band energies, 5 runs (26 atoms, 24 k-points): from 2.8 min to 6.9 min (both of those: bands at 181 k-points) on 16 vCPUs (Intel Xeon), summing to 24 min.", "BoltzTraP2, band interpolation and Boltzmann transport, 3 runs (26 atoms, 16 bands): from 23 s (503 irreducible k-points) to 29 s (995 irreducible k-points) on 4 vCPUs (AMD EPYC), summing to 77 s.", "Together these used 7.5 vCPU-hours."]}}